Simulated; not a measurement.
{"formula": "C10H18O6", "space_group": "P2_1/c", "property": "band gap under pressure", "method": {"name": "r²SCAN+rVV10, from cells of slightly less and more volume with the shape and atoms relaxed, at 0 K", "program": "dft", "known_error": "In our tests of r²SCAN on nine mostly stiff crystals without moments, the gap's dE/d ln V was on average 1.0 eV from the measured one and its dE/dP 7 meV per GPa, though a soft crystal's error per GPa can be many times that."}, "notes": ["Its molecules, chains or layers are only weakly bound to one another, so the modulus, and any slope per GPa, is rough.", "The remaining notes are on the crystal's structure and ground state.", "In a crystal of molecules, the gap in r²SCAN+rVV10 was typically 35 to 45% narrower than by G₀W₀ in our tests."], "values": {"gap_slope_with_pressure_meV_per_GPa": 106, "gap_slope_with_log_volume_eV": -1.72, "least_direct_gap_slope_with_log_volume_eV": -1.16, "hydrostatic_bulk_modulus_GPa": 16.2}, "structure": {"cell": {"a": 6.375, "b": 5.828, "c": 14.382, "beta": 116.2}, "sites": [["C", "4e", 0.0603, 0.1631, 0.3423], ["C", "4e", 0.1316, 0.5171, 0.0135], ["C", "4e", 0.1591, 0.5422, 0.914], ["C", "4e", 0.1967, 0.7061, 0.1829], ["C", "4e", 0.2302, 0.7233, 0.0848], ["H", "4e", 0.0714, 0.1312, 0.2696], ["H", "4e", 0.0673, 0.6973, 0.8742], ["H", "4e", 0.1442, 0.6209, 0.5436], ["H", "4e", 0.2531, 0.6327, 0.7262], ["H", "4e", 0.2522, 0.142, 0.9599], ["H", "4e", 0.3018, 0.012, 0.8013], ["H", "4e", 0.3105, 0.1713, 0.6386], ["H", "4e", 0.3434, 0.5668, 0.9324], ["H", "4e", 0.4163, 0.74, 0.1053], ["O", "4e", 0.1928, 0.1313, 0.8848], ["O", "4e", 0.2587, 0.1879, 0.5641], ["O", "4e", 0.3402, 0.5216, 0.2437]], "relaxed_in": "r²SCAN+rVV10", "starting_structure": "a measured one from the Crystallography Open Database"}, "ground_state": {"method": "r²SCAN+rVV10", "program": "dft", "energy_above_hull_meV_per_atom": 147, "band_gap_eV": 5.53, "magnetic_order": "none"}, "notes_on_the_results": {"notes": ["With 2% less and more volume (steps of 0.02 in ln V), and the shape and atoms relaxed, the pressure changes by +0.36 and −0.29 GPa, which is a bulk modulus of 16.2 GPa. Each 1% of volume changes a by 0.36%, b by 0.35% and c by 0.21%, and the angles too.", "The r²SCAN+rVV10 gap changes by +34 meV when squeezed and by −35 meV when stretched, so dE/d ln V is −1.72 eV and dE/dP is 106.3 meV per GPa.", "The least direct gap changes by +23 meV when squeezed and by −23 meV when stretched, so its dE/d ln V is −1.16 eV and its dE/dP is 71.9 meV per GPa.", "The remaining notes are on the crystal's structure and ground state.", "Its volume ends 6% smaller than in the measured structure from which it began. The calculation leaves out thermal and zero-point expansion."]}, "run_times": {"this_property": ["r²SCAN+rVV10 relaxation in a fixed cell, 9 runs (68 atoms, 80 k-points): from 18 s (1 step) to 93 s (7 steps) on 16 vCPUs (Intel Xeon), summing to 7.9 min.", "r²SCAN+rVV10 single point with band energies, 3 runs (68 atoms, 24 k-points, bands at 42 k-points): 11 to 24 s each on 16 vCPUs, summing to 53 s.", "Together these used 2.3 vCPU-hours."]}}